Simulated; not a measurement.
{"material": "amorphous Ge₄₅Te₅₅", "family": "selector and phase-change alloys", "design": {"base": "Te", "second": "Ge", "second_percent": 45, "third": null, "third_percent": 0, "fourth": null, "fourth_percent": 0}, "nominal_atomic_percent": {"Ge": 45.0, "Te": 55.0}, "method": "One cell of this glass, which learned potentials quenched from the melt and DFT then relaxed. One cell's values scatter about the glass's. The melts were cooled under a load, which was chosen to bring six trial glasses near their measured densities. So fast a quench leaves more disorder than a real glass has, and the composition may really crystallise or unmix. VASP then calculated the cells in r²SCAN+rVV10 at one k-point, without spin. A cell counts as relaxed if no force is over 0.15 eV/Å. A learned potential proposes how the ions follow a strain or a field, and directions in which it slides are pinned. That can leave one cell's modulus a fifth too high. The moduli are Voigt's averages, an upper bound. Neighbours are counted within 0.4 Å of the sum of their covalent radii but not across four-membered rings, and their means are over the atoms. The mean bond length averages each kind of bond's median. The formation energy is from the elements' crystals and molecules, whose runs had their own cutoff and k-meshes, with no correction. The electrons' responses are plain r²SCAN's. The spectrum is of independent electrons on a finer mesh, with the empty bands raised by HSE06's shift. Tauc's line is fitted where α is 100,000 to 400,000 per cm. The index is at 1550 nm, from that spectrum alone. The index leaves out the defects' absorption, below the Tauc gap or under 0.25 eV in r²SCAN. A nearly gapless cell's index can be a fifth from the others'.", "check_against_measurements": {"summary": "Against measurements on chalcogenide films and glasses, this method's mean error, and its root-mean-square error in a change, were: density 3% low and 4% (32 cases, and 1 with no value); Young's modulus 14% low and 20% (32 cases); index 7% high and 11% (18 cases); dielectric constant κ 4% high and 24% (8 cases, and 2 with no value); Tauc gap 22% low and 29% (27 cases). Over amorphous materials of all sorts, they were 1% high and 2% for 50 bond lengths, and 1% high and 13% for 53 coordination numbers. Between like materials the Tauc gap did no better than predicting no change. There were too few cases to judge dielectric constant κ. No formation energy or thermal conductivity was compared.", "properties": {"density": {"bar": "met", "least_change_taken_as_resolved": "10%"}, "Young's modulus": {"bar": "missed, with an error in a change of 20%, against a bar of 13% and 44% for predicting no change", "least_change_taken_as_resolved": "22%"}, "refractive index": {"bar": "missed, with an error in a change of 11%, against a bar of 3.5% and 22% for predicting no change", "least_change_taken_as_resolved": "13%"}, "mean bond length": {"bar": "missed, with an error in a change of 2.7% among films, against a bar of 2% and 22% for predicting no change", "least_change_taken_as_resolved": "4%"}, "mean coordination number": {"bar": "missed, with an error in a change of 13% (15% among films), against a bar of 10% and 69% for predicting no change", "least_change_taken_as_resolved": "17%"}}, "failed": {"Tauc gap, between like materials": "an error in a change of 29%, against a bar of 9% and 24% for predicting no change"}}, "atoms_in_the_cell": {"Ge": 45, "Te": 55}, "density_g_per_cm3": 5.501, "youngs_modulus_gpa": 23.595, "mean_coordination": 2.9, "mean_bond_length_angstrom": 2.708, "formation_energy_ev_per_atom": 0.071, "refractive_index": 4.621, "bulk_modulus_gpa": 21.981, "shear_modulus_gpa": 8.93, "hse06_gap_between_levels_at_gamma_ev": 0.251, "failures": ["It gave no response to a field. Its gap in r²SCAN is under 0.25 eV, which is too narrow for a finite field."], "structure_from_the_learned_potential": {"cubic_cell_side_angstrom": 14.531, "positions_angstrom": {"Ge": [[3.873, 9.765, 2.408], [1.232, 0.285, 9.753], [10.213, 13.52, 8.818], [4.638, 8.384, 12.038], [1.011, 9.374, 7.317], [10.401, 14.078, 12.696], [3.646, 9.312, 4.817], [7.618, 10.743, 10.64], [4.431, 7.935, 0.735], [14.324, 1.26, 2.357], [10.101, 6.482, 7.382], [14.097, 0.389, 11.768], [4.608, 3.582, 0.512], [1.695, 10.398, 13.771], [12.569, 9.113, 10.17], [13.913, 5.752, 8.411], [12.502, 6.675, 6.594], [13.914, 11.278, 13.21], [0.57, 2.572, 12.504], [7.911, 10.487, 3.077], [3.975, 0.538, 12.214], [5.577, 5.285, 3.605], [2.514, 11.692, 11.658], [7.143, 4.096, 6.778], [7.302, 9.768, 14.269], [11.606, 3.731, 13.404], [0.631, 4.645, 1.38], [8.335, 2.11, 9.471], [1.114, 13.628, 5.311], [9.639, 1.399, 7.477], [12.83, 7.604, 13.309], [6.492, 9.86, 8.494], [10.699, 3.586, 4.771], [12.462, 4.537, 10.067], [8.959, 12.203, 6.981], [11.779, 13.136, 4.87], [4.519, 7.017, 7.506], [7.67, 2.358, 13.089], [4.926, 13.17, 5.099], [6.496, 4.873, 10.434], [3.061, 1.758, 3.945], [11.825, 10.03, 7.864], [6.487, 12.514, 12.126], [12.209, 9.684, 1.848], [11.443, 6.207, 1.971]], "Te": [[2.023, 7.909, 13.18], [13.064, 11.984, 2.909], [4.028, 9.552, 9.567], [8.851, 4.002, 2.244], [4.613, 4.616, 6.017], [1.999, 7.481, 5.676], [1.244, 4.076, 7.684], [11.566, 10.114, 13.788], [7.15, 4.778, 0.122], [3.354, 5.988, 2.219], [8.1, 0.118, 11.124], [2.234, 14.067, 2.846], [2.178, 13.758, 13.461], [12.972, 0.904, 4.874], [9.418, 9.577, 6.934], [4.767, 5.401, 12.222], [10.909, 3.816, 7.454], [6.409, 12.414, 7.381], [5.822, 2.744, 9.03], [10.397, 8.536, 3.198], [2.932, 0.886, 6.418], [7.076, 8.092, 1.705], [0.992, 3.394, 3.853], [7.679, 1.664, 5.74], [5.452, 11.841, 2.69], [7.859, 8.527, 12.034], [8.962, 4.112, 11.081], [9.75, 1.582, 0.019], [13.846, 7.607, 1.393], [9.22, 13.115, 4.513], [5.537, 0.942, 14.234], [12.634, 3.482, 1.381], [11.69, 1.004, 10.817], [5.408, 2.549, 2.996], [13.265, 13.75, 14.027], [1.556, 10.753, 1.839], [10.183, 11.382, 10.59], [8.744, 11.653, 0.714], [12.474, 12.601, 7.433], [13.26, 9.093, 5.834], [0.45, 7.85, 9.498], [10.875, 6.926, 9.978], [1.756, 2.444, 0.291], [3.045, 11.532, 6.125], [10.516, 6.277, 13.815], [14.063, 2.079, 8.624], [14.367, 11.652, 10.657], [12.775, 5.312, 4.419], [14.186, 5.012, 12.242], [8.639, 5.559, 4.631], [5.953, 8.47, 5.689], [2.691, 2.427, 10.872], [7.052, 6.784, 8.789], [4.652, 13.393, 10.35], [4.927, 10.812, 13.657]]}}, "structure_relaxed_by_dft": {"cubic_cell_side_angstrom": 14.589, "positions_angstrom": {"Ge": [[3.972, 9.921, 2.517], [1.317, 0.281, 9.792], [10.303, 13.631, 9.045], [4.646, 8.388, 12.223], [0.893, 9.511, 7.318], [10.385, 14.195, 12.75], [3.685, 9.517, 4.953], [7.671, 10.798, 10.768], [4.443, 8.032, 0.856], [14.47, 1.251, 2.237], [10.092, 6.202, 7.331], [14.109, 0.251, 11.758], [4.685, 3.588, 0.511], [1.798, 10.491, 13.968], [12.643, 9.049, 10.264], [13.985, 5.767, 8.41], [12.49, 6.609, 6.592], [13.965, 11.398, 13.321], [0.453, 2.595, 12.468], [8.09, 10.532, 3.035], [3.918, 0.508, 12.324], [5.627, 5.407, 3.522], [2.478, 11.737, 11.628], [7.171, 4.201, 6.722], [7.288, 9.83, 14.335], [11.644, 3.496, 13.441], [0.597, 4.609, 1.29], [8.247, 2.118, 9.378], [1.248, 13.712, 5.223], [9.519, 1.32, 7.35], [12.886, 7.494, 13.366], [6.403, 9.943, 8.653], [11.154, 3.23, 4.647], [12.615, 4.628, 10.183], [9.04, 12.273, 7.074], [11.761, 13.214, 4.83], [4.508, 7.068, 7.581], [7.557, 2.487, 13.045], [5.03, 13.311, 5.286], [6.505, 4.947, 10.401], [3.161, 1.728, 3.776], [11.865, 10.052, 7.976], [6.512, 12.586, 12.212], [12.143, 9.663, 1.816], [11.399, 6.097, 2.019]], "Te": [[2.058, 7.945, 13.44], [13.037, 11.966, 2.886], [3.964, 9.525, 9.704], [8.963, 4.116, 2.434], [4.623, 4.782, 5.931], [2.037, 7.671, 5.722], [1.283, 4.1, 7.705], [11.599, 10.09, 13.775], [7.186, 4.83, 0.2], [3.335, 6.061, 2.224], [8.096, 0.11, 11.084], [2.407, 14.03, 2.742], [2.13, 13.721, 13.553], [12.965, 0.989, 4.844], [9.433, 9.621, 7.102], [4.824, 5.45, 12.251], [11.036, 3.573, 7.368], [6.453, 12.517, 7.569], [5.743, 2.828, 8.98], [10.324, 8.449, 3.182], [3.081, 0.948, 6.292], [7.104, 8.105, 1.71], [1.038, 3.33, 3.781], [7.564, 1.743, 5.649], [5.616, 11.963, 2.821], [7.829, 8.516, 12.118], [8.967, 4.121, 10.962], [9.706, 1.757, 14.515], [13.815, 7.582, 1.393], [9.164, 13.112, 4.538], [5.522, 0.9, 14.331], [12.693, 3.395, 1.395], [11.694, 1.005, 10.817], [5.526, 2.642, 2.951], [13.169, 13.859, 14.091], [1.548, 10.743, 2.022], [10.224, 11.431, 10.756], [8.904, 11.68, 0.673], [12.451, 12.645, 7.417], [13.22, 9.054, 5.874], [0.479, 7.908, 9.469], [10.964, 6.881, 10.01], [1.764, 2.419, 0.165], [3.048, 11.75, 6.285], [10.609, 6.113, 13.851], [14.278, 1.946, 8.492], [14.304, 11.803, 10.732], [12.956, 5.28, 4.394], [14.507, 5.2, 12.179], [8.605, 5.772, 4.696], [5.976, 8.71, 5.988], [2.687, 2.406, 10.92], [7.104, 6.906, 8.81], [4.601, 13.346, 10.473], [4.911, 10.976, 13.844]]}}, "run_times": ["melt and quench on a learned NEP in LAMMPS, and an anneal on PET-MAD-S 1.6, 6 runs (100 atoms): 1,172 to 1,862 s each on 4 vCPUs (AMD EPYC).", "r²SCAN+rVV10 relaxation in VASP, 6 runs (100 atoms): 394 to 1,189 s each on 16 vCPUs (AMD EPYC, Intel Xeon).", "a step, with no result, 4 runs: 51 to 94 s each on 16 vCPUs (AMD EPYC, Intel Xeon).", "r²SCAN+rVV10 elastic constants in VASP, 6 runs (100 atoms): 526 to 1,320 s each on 16 vCPUs (AMD EPYC, Intel Xeon).", "HSE06 levels in VASP, 4 runs (100 atoms): 149 to 230 s each on 16 vCPUs (AMD EPYC, Intel Xeon).", "r²SCAN optical spectrum in VASP, 4 runs (100 atoms): 399 to 765 s each on 16 vCPUs (AMD EPYC, Intel Xeon)."]}